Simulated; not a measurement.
{"formula": "Ag2SnAsS4", "space_group": "P1", "property": "plasma frequency and Fermi velocity", "method": {"name": "r²SCAN", "program": "The DFT code and BoltzTraP2 26.3.1", "known_error": "In our tests on 28 metals, its plasma frequencies missed the measured ones by 13% in the median and were mostly too high, most of all in the magnets Fe and FeSn, at 1.7 and 2.6 times the measured."}, "notes": ["BoltzTraP2 interpolated the bands from 631 irreducible k-points. The sums over the Fermi surface are at 300 K, without spin–orbit coupling. The plasma frequency is Drude's, unscreened. All electrons are taken to have one mean free path λ, which isn't calculated. Correlations that make electrons heavier are left out."], "values": {"plasma_frequency_eV": 2.12, "rms_fermi_velocity_1e5_m_per_s": 2.53, "resistivity_times_mean_free_path_1e-16_ohm_m2": 28.9, "lowest_plasma_frequency_eV": 1.55, "highest_plasma_frequency_eV": 2.47, "resistivity_times_mean_free_path_along_best_axis_1e-16_ohm_m2": 21.1, "resistivity_times_mean_free_path_along_worst_axis_1e-16_ohm_m2": 52.8}, "structure": {"cell": {"a": 4.034, "b": 6.531, "c": 6.734, "alpha": 82.49, "beta": 88.65, "gamma": 74.31}, "sites": [["Ag", "1a", 0, 0, 0], ["Ag", "1a", 0.2072, 0.5375, 0.7377], ["Sn", "1a", 0.6762, 0.5125, 0.2286], ["As", "1a", 0.5137, 0.0151, 0.5124], ["S", "1a", 0.2324, 0.3036, 0.0842], ["S", "1a", 0.6049, 0.8247, 0.8257], ["S", "1a", 0.7396, 0.286, 0.5791], ["S", "1a", 0.984, 0.7872, 0.3706]], "relaxed_in": "r²SCAN", "starting_structure": "a calculated one from the Alexandria database"}, "ground_state": {"method": "r²SCAN", "program": "dft", "energy_above_hull_meV_per_atom": 91, "magnetic_order": "none"}, "notes_on_the_results": {"notes": ["The plasma frequency is 2.47 eV at 12° from [01−1], 2.23 at 15° from [1−1−1] and 1.55 at 29° from a, with a root mean square of 2.12. On their own k-mesh, these sums have 0.57 states per eV and atom at the Fermi level.", "The resistivity times λ is 21.1 × 10⁻¹⁶ Ω m² at 13° from [01−1], 26.6 at 17° from [1−1−1] and 52.8 at 29° from [101], with a harmonic mean of 28.9."]}, "run_times": {"this_property": ["r²SCAN single point with band energies, 3 runs (8 atoms, 280 k-points): from 14 s (bands at 218 k-points) to 26 s (bands at 631 k-points) on 16 vCPUs (AMD EPYC), summing to 61 s.", "BoltzTraP2, band interpolation and Boltzmann transport, 2 runs (8 atoms, 2 bands): 3 s (218 irreducible k-points) and 3 s (631 irreducible k-points) on 4 vCPUs (AMD EPYC).", "Together these used 17 vCPU-minutes."]}}